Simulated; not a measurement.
{"formula": "Ba2Cu3O4Cl2", "space_group": "I4/mmm", "property": "sound speeds, the Debye temperature, and rough estimates of the thermal conductivity", "method": {"name": "Christoffel's equation for sound, starting from the crystal as relaxed in vdW-DF-cx", "program": "VASP 6.6.1", "run_in": "vdW-DF-cx", "by_quantity": ["Debye temperature, longitudinal speed of sound, transverse speed of sound: vdW-DF-cx, from the elastic constants"], "in_general": "The elastic constants, from strained cells in the ground state's own method, give the speeds and the Debye temperature. Cahill's model gives the conductivity of a glass, and Slack's formula a rough one for the crystal, with no scattering calculated and the anharmonicity guessed from Poisson's ratio. In our test on 51 measured crystals, with r²SCAN's elastic constants, Slack's was typically off by a factor of 2.6, either way. The ground state's own program gives the stresses. Our own scripts fit the elastic constants to them, and apply the published formulas.", "caveats": ["The ground state's runs didn't search the filling of the open d or f shell, so a state of lower energy, perhaps with a gap, may have been missed."]}, "structure": {"cell": {"a": 5.51, "c": 13.713}, "sites": [["Ba", "4e", 0, 0, 0.36], ["Cu", "2a", 0, 0, 0], ["Cu", "4c", 0, 0.5, 0], ["O", "8h", 0.2449, 0.2449, 0], ["Cl", "4d", 0, 0.5, 0.25]], "relaxed_in": "vdW-DF-cx", "starting_structure": "a measured one from the Crystallography Open Database"}, "values": {"longitudinal_sound_speed_of_a_polycrystal_in_km/s": 4.2, "shear_sound_speed_of_a_polycrystal_in_km/s": 2.18, "Debye_mean_of_the_sound_speeds_in_km/s": 2.26, "highest_sound_speed_in_any_direction_in_km/s": 5.92, "lowest_sound_speed_in_any_direction_in_km/s": 1.7, "acoustic_impedance_of_a_polycrystal_in_MRayl": 20.1, "Debye_temperature_from_the_elastic_constants_in_K": 253, "least_lattice_thermal_conductivity_at_300_K_by_Cahill's_model_in_W/(m_K)": 0.63, "lattice_thermal_conductivity_at_300_K_by_Slack's_formula_in_W/(m_K)": null}, "notes_on_the_results": {"notes": ["Sound, from the elastic constants by VASP's vdW-DF-cx: in a polycrystal 4.20 km/s lengthwise and 2.18 in shear, from a bulk modulus of 54.0 GPa, a shear modulus of 22.8 GPa and a density of 4.79 g/cm³. Its acoustic impedance is 20.1 MRayl.", "The three waves' speeds in km/s are 5.92, 2.46 and 1.70 along a; 2.72, 1.70 and 1.70 along c. Over all directions they range from 1.70 to 5.92.", "Debye temperature: 253 K, from a mean speed of 2.26 km/s, which is over the single crystal's directions and weights the slowest waves most.", "Cahill's model gives 0.63 W/(m K) at 300 K for the conductivity that its lattice would have as a glass, which is roughly the least that it could have.", "In vdW-DF-cx it is a metal, whose electrons carry and scatter heat, so Slack's estimate is left out."]}, "run_times": {"this_calculation": ["The learned potential PET-OMat, finite-difference Hessian to precondition DFT's relaxation, 5 runs (11 atoms): 7 to 8 s each on 4 vCPUs (Intel Xeon), summing to 39 s.", "VASP, vdW-DF-cx relaxation in a fixed cell for the elastic constants, 5 runs (11 atoms, 11×11×11 k-mesh, spin-polarised): from 11 min (1 step) to 2.5 h (3 steps) on 16 vCPUs, summing to 6.1 h.", "Together these used 98 vCPU-hours."]}}